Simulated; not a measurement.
{"formula": "Tl2HfTe3O12", "space_group": "R-3m", "property": "spin–orbit splittings at the band edges", "method": {"name": "r²SCAN with spin–orbit coupling", "program": "dft", "known_error": "In our tests on 11 semiconductors with no atom heavier than tellurium, r²SCAN's split-off energies were typically 5% under the measured ones (in Carrier and Wei, arXiv:cond-mat/0403409), while its gaps are usually too narrow, and its spin splittings have had only one test against measurement (Sakano et al., arXiv:1205.3005)."}, "notes": ["The bands, and so the gap, were made self-consistent with spin–orbit coupling, with no atom moved.", "The crystal has an inversion, which with time reversal keeps every level twofold, so no band's spins are split.", "Coordinates of k are in the reciprocal axes of the conventional cell.", "The remaining notes are on the crystal's structure and ground state.", "The gap in r²SCAN is typically 20 to 30% too narrow, by our tests."], "values": {"r²SCAN_gap_without_the_coupling_eV": 2.53, "r²SCAN_gap_with_the_coupling_eV": 2.54, "valence_top_at": "near k = (0.17, 0, 1.42)", "conduction_bottom_at": "Γ", "valence_spin_splitting_meV": 0, "valence_spin_splitting_coefficient_α_eV_Å": 0, "conduction_spin_splitting_meV": 0, "conduction_spin_splitting_coefficient_α_eV_Å": 0}, "structure": {"cell": {"a": 7.218, "c": 18.055}, "sites": [["Tl", "6c", 0, 0, 0.3657], ["Hf", "3a", 0, 0, 0], ["Te", "9d", 0.5, 0, 0.5], ["O", "18h", 0.131, 0.869, 0.1884], ["O", "18h", 0.1347, 0.8653, 0.9347]], "relaxed_in": "r²SCAN", "starting_structure": "a calculated one from the Alexandria database"}, "ground_state": {"method": "r²SCAN", "program": "dft", "energy_above_hull_meV_per_atom": 0, "magnetic_order": "none"}, "notes_on_the_results": {"notes": ["Without the coupling, neither edge is a threefold level that lies clear of the other bands, so no split-off energy is given."]}, "run_times": {"this_property": ["r²SCAN+SOC single point with band energies (18 atoms, 50 k-points, with a search for the band edges over many further k-points): 17 s on 16 vCPUs (AMD EPYC)."]}}